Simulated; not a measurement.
{"formula": "CaBiCr2O8", "space_group": "F222", "property": "plasma frequency and Fermi velocity", "method": {"name": "r²SCAN+U (U = 1 eV on Cr)", "program": "The DFT code and BoltzTraP2 26.3.1", "known_error": "In our tests on 28 metals, its plasma frequencies missed the measured ones by 13% in the median and were mostly too high, most of all in the magnets Fe and FeSn, at 1.7 and 2.6 times the measured."}, "notes": ["BoltzTraP2 interpolated the bands from 512 irreducible k-points. The sums over the Fermi surface are at 300 K, without spin–orbit coupling. The plasma frequency is Drude's, unscreened. All electrons are taken to have one mean free path λ, which isn't calculated. Correlations that make electrons heavier are left out.", "These figures depend on the U, and this method can leave a real Mott insulator metallic.", "These are the figures of the magnetic order that is given, and can change much with that order.", "The remaining notes are on the crystal's structure and ground state.", "r²SCAN+U can choose the wrong magnetic order, or give one to a crystal that really has none.", "With a U, an order of the d orbitals can distort a crystal far more than it really does."], "caution": "Some of these results are doubtful; see the notes after them.", "values": {"plasma_frequency_eV": 0.43, "rms_fermi_velocity_1e5_m_per_s": 0.97, "resistivity_times_mean_free_path_1e-16_ohm_m2": 308, "lowest_plasma_frequency_eV": 0.37, "highest_plasma_frequency_eV": 0.52, "resistivity_times_mean_free_path_along_best_axis_1e-16_ohm_m2": 266, "resistivity_times_mean_free_path_along_worst_axis_1e-16_ohm_m2": 353, "spin_polarisation_of_current_percent": 100}, "structure": {"cell": {"a": 6.337, "b": 10.206, "c": 10.271}, "sites": [["Ca", "4a", 0, 0, 0], ["Bi", "4d", 0.25, 0.25, 0.75], ["Cr", "4b", 0, 0, 0.5], ["Cr", "4c", 0.25, 0.25, 0.25], ["O", "16k", 0.0865, 0.1599, 0.1612], ["O", "16k", 0.1646, 0.0926, 0.5889]], "relaxed_in": "r²SCAN+U (U = 1 eV on Cr)", "starting_structure": "a calculated one from the Alexandria database"}, "ground_state": {"method": "r²SCAN+U", "program": "dft", "energy_above_hull_meV_per_atom": 49, "magnetic_order": "ferromagnetic"}, "notes_on_the_results": {"notes": ["The plasma frequency is 0.52 eV along a, 0.39 along c and 0.37 along b, with a root mean square of 0.43.", "The resistivity times λ is 266 × 10⁻¹⁶ Ω m² along a, 317 along c and 353 along b, with a harmonic mean of 308.", "The mean plasma frequency is 0.43 eV for the majority spin and 0.00 eV for the minority spin, which add in squares. In these sums the two spins have 0.10 and 0.00 states per eV and atom. With one relaxation time, the current's spin polarisation is 100%, in favour of the majority spin.", "In this method it has few carriers, whose number rests on a slight overlap of the bands, so these figures are only rough.", "The remaining notes are on the crystal's structure and ground state.", "The crystal's structure is within 0.1 Å of space group I-4m2.", "The crystal's relaxation began in space group I-4m2 with 12 atoms in the primitive cell, and didn't keep that symmetry.", "The crystal comes out as a metal with its U, which suits insulators: a U favours moments, and an order of charges or orbitals that would open a gap can be missed."]}, "run_times": {"this_property": ["r²SCAN+U single point with band energies, 5 runs (12 atoms, 8×8×8 k-mesh, spin-polarised): from 32 s (bands at 95 k-points) to 55 s (bands at 320 k-points) on 16 vCPUs (AMD EPYC), summing to 3.7 min.", "BoltzTraP2, band interpolation and Boltzmann transport, 3 runs (12 atoms, 3 bands): from 3 s (95 irreducible k-points) to 4 s (512 irreducible k-points) on 4 vCPUs (AMD EPYC), summing to 10 s.", "Together these used 60 vCPU-minutes."]}}